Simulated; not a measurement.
{"material": "amorphous Ge₀.₉Zr₀.₁O₂ on 4H-SiC", "family": "amorphous insulators on GaN and silicon carbide", "design": {"channel": "4H-SiC", "host": "Ge", "guest": "Zr", "share": 0.1, "nitrogen": 0}, "what": "one periodic stack of amorphous Ge₀.₉Zr₀.₁O₂ and 4H-SiC(0001), with two interfaces", "formula": "Zr3C120Ge32H24O82Si120", "method": "Quenched from the melt with the learned potential PET-MAD, and partly relaxed in r²SCAN with the channel's inner planes held. The barriers use this stack's line-up, HSE06 edges for the channel, and dielectric-dependent PBE0 edges for the vibrating glass. The channel is two mirrored halves, whose backs are capped with hydrogen and face each other across a gap.", "check_against_measurements": {"summary": "Barriers for holes were compared with 18 photoemission values from three groups, mostly of simple oxides on GaN. A change of insulator within one group's values was 0.63 eV off, against 1.03 eV for predicting no change, but among the metal oxides alone it was hardly better than predicting no change. Barriers for electrons failed the same check (1.6 eV off, no better than no change), and oxynitrides, the interface's own dipole and the other properties are unchecked.", "properties": {"barrier for holes": {"bar": "missed, with an error in a change of 0.63 eV, where 0.5 was allowed and predicting no change gives 1.03", "least_change_taken_as_resolved": "0.65 eV"}}, "failed": {"barrier for electrons": "an error in a change of 1.63 eV, against a bar of 0.50 and 1.60 for predicting no change"}}, "known_limit": "Against 12 measured cases on GaN and SiC, ten of this method's conduction edges were within about 0.8 eV, as often high as low. MgO's was about 3 eV too low, and that of an oxide of Al and Ti 1.5 eV too high. So a change in the barrier for electrons between insulators was no better than predicting none.", "caveats": ["By our own rule, a cell is partly crystallised if its cations' strongest Bragg peak is over half a perfect crystal's. Glassy ones have 0.15 to 0.4 of it, and some lie between.", "The hybrid's gaps of these glasses can miss those of real films by about 2 eV either way. Silica's is 9.9 eV against a measured 8.9 (Afanas'ev and Stesmans, 2000), and MgO's barriers on GaN are 2.3 eV for holes and 0.1 for electrons, against a measured 1.2 and 2.8 (Supardan and colleagues, 2019)."], "quench_ps": 13.8, "partly_crystallised": false, "strongest_bragg_peak_of_the_cations": 0.346, "barriers_ev": {"electrons": 0.516, "holes": 2.869}, "r2scan_gap_at_one_k_point_ev": 0.016, "largest_force_left_ev_angstrom": 0.082, "structure_from_learned_potential": {"lattice_angstrom": [[9.228, 5.328, 0.0], [-9.228, 5.328, 0.0], [0.0, 0.0, 47.676]], "sites_fractional": [["Si", 0.0102, 0.5123, 0.5779], ["Si", 0.1688, 0.8367, 0.5746], ["Si", 0.0056, 0.009, 0.5759], ["Si", 0.1682, 0.3388, 0.5734], ["Si", 0.3376, 0.6682, 0.5733], ["Si", 0.3308, 0.1653, 0.5751], ["Si", 0.5008, 0.5032, 0.574], ["Si", 0.6661, 0.8346, 0.5741], ["Si", 0.5003, 0.9967, 0.5748], ["Si", 0.6634, 0.3348, 0.5766], ["Si", 0.8314, 0.6749, 0.5757], ["Si", 0.8323, 0.1708, 0.5755], ["C", 0.1704, 0.671, 0.5611], ["C", 0.3353, 0.0018, 0.5613], ["C", 0.1684, 0.1707, 0.5608], ["C", 0.335, 0.5021, 0.5598], ["C", 0.5021, 0.8344, 0.56], ["C", 0.4987, 0.3337, 0.5618], ["C", 0.6665, 0.6692, 0.5603], ["C", 0.8355, 0.0038, 0.5623], ["C", 0.6653, 0.1692, 0.562], ["C", 0.8356, 0.5046, 0.5643], ["C", 0.0017, 0.8389, 0.562], ["C", 0.9995, 0.3395, 0.5623], ["Si", 0.1668, 0.6669, 0.5221], ["Si", 0.3337, 0.0002, 0.5222], ["Si", 0.1669, 0.167, 0.522], ["Si", 0.3338, 0.5003, 0.5214], ["Si", 0.5003, 0.8334, 0.5216], ["Si", 0.4996, 0.333, 0.5225], ["Si", 0.6666, 0.6671, 0.5218], ["Si", 0.834, 0.0007, 0.5226], ["Si", 0.6663, 0.1673, 0.5226], ["Si", 0.834, 0.5006, 0.5235], ["Si", 0.0001, 0.8344, 0.5226], ["Si", 0.9995, 0.335, 0.5227], ["C", 0.1667, 0.5, 0.5089], ["C", 0.3333, 0.8333, 0.5089], ["C", 0.1667, 1.0, 0.5089], ["C", 0.3333, 0.3333, 0.5089], ["C", 0.5, 0.6667, 0.5089], ["C", 0.5, 0.1667, 0.5089], ["C", 0.6667, 0.5, 0.5089], ["C", 0.8333, 0.8333, 0.5089], ["C", 0.6667, 1.0, 0.5089], ["C", 0.8333, 0.3333, 0.5089], ["C", 0.0, 0.6667, 0.5089], ["C", 0.0, 0.1667, 0.5089], ["Si", 0.1667, 0.5, 0.4692], ["Si", 0.3333, 0.8333, 0.4692], ["Si", 0.1667, 1.0, 0.4692], ["Si", 0.3333, 0.3333, 0.4692], ["Si", 0.5, 0.6667, 0.4692], ["Si", 0.5, 0.1667, 0.4692], ["Si", 0.6667, 0.5, 0.4692], ["Si", 0.8333, 0.8333, 0.4692], ["Si", 0.6667, 1.0, 0.4692], ["Si", 0.8333, 0.3333, 0.4692], ["Si", 0.0, 0.6667, 0.4692], ["Si", 0.0, 0.1667, 0.4692], ["C", 0.1667, 0.6667, 0.4559], ["C", 0.3333, 0.0, 0.4559], ["C", 0.1667, 0.1667, 0.4559], ["C", 0.3333, 0.5, 0.4559], ["C", 0.5, 0.8333, 0.4559], ["C", 0.5, 0.3333, 0.4559], ["C", 0.6667, 0.6667, 0.4559], ["C", 0.8333, 0.0, 0.4559], ["C", 0.6667, 0.1667, 0.4559], ["C", 0.8333, 0.5, 0.4559], ["C", 0.0, 0.8333, 0.4559], ["C", 0.0, 0.3333, 0.4559], ["Si", 0.1667, 0.6667, 0.4164], ["Si", 0.3333, 0.0, 0.4164], ["Si", 0.1667, 0.1667, 0.4164], ["Si", 0.3333, 0.5, 0.4164], ["Si", 0.5, 0.8333, 0.4164], ["Si", 0.5, 0.3333, 0.4164], ["Si", 0.6667, 0.6667, 0.4164], ["Si", 0.8333, 0.0, 0.4164], ["Si", 0.6667, 0.1667, 0.4164], ["Si", 0.8333, 0.5, 0.4164], ["Si", 0.0, 0.8333, 0.4164], ["Si", 0.0, 0.3333, 0.4164], ["C", 1.0, 0.5, 0.4033], ["C", 0.1667, 0.8333, 0.4033], ["C", 0.0, 0.0, 0.4033], ["C", 0.1667, 0.3333, 0.4033], ["C", 0.3333, 0.6667, 0.4033], ["C", 0.3333, 0.1667, 0.4033], ["C", 0.5, 0.5, 0.4033], ["C", 0.6667, 0.8333, 0.4033], ["C", 0.5, 1.0, 0.4033], ["C", 0.6667, 0.3333, 0.4033], ["C", 0.8333, 0.6667, 0.4033], ["C", 0.8333, 0.1667, 0.4033], ["Si", 1.0, 0.5, 0.3636], ["Si", 0.1667, 0.8333, 0.3636], ["Si", 0.0, 0.0, 0.3636], ["Si", 0.1667, 0.3333, 0.3636], ["Si", 0.3333, 0.6667, 0.3636], ["Si", 0.3333, 0.1667, 0.3636], ["Si", 0.5, 0.5, 0.3636], ["Si", 0.6667, 0.8333, 0.3636], ["Si", 0.5, 1.0, 0.3636], ["Si", 0.6667, 0.3333, 0.3636], ["Si", 0.8333, 0.6667, 0.3636], ["Si", 0.8333, 0.1667, 0.3636], ["C", 0.1667, 0.6667, 0.3503], ["C", 0.3333, 0.0, 0.3503], ["C", 0.1667, 0.1667, 0.3503], ["C", 0.3333, 0.5, 0.3503], ["C", 0.5, 0.8333, 0.3503], ["C", 0.5, 0.3333, 0.3503], ["C", 0.6667, 0.6667, 0.3503], ["C", 0.8333, 0.0, 0.3503], ["C", 0.6667, 0.1667, 0.3503], ["C", 0.8333, 0.5, 0.3503], ["C", 0.0, 0.8333, 0.3503], ["C", 0.0, 0.3333, 0.3503], ["H", 0.1667, 0.6667, 0.3279], ["H", 0.3333, 0.0, 0.3279], ["H", 0.1667, 0.1667, 0.3279], ["H", 0.3333, 0.5, 0.3279], ["H", 0.5, 0.8333, 0.3279], ["H", 0.5, 0.3333, 0.3279], ["H", 0.6667, 0.6667, 0.3279], ["H", 0.8333, 0.0, 0.3279], ["H", 0.6667, 0.1667, 0.3279], ["H", 0.8333, 0.5, 0.3279], ["H", 0.0, 0.8333, 0.3279], ["H", 0.0, 0.3333, 0.3279], ["Si", 0.0022, 0.5041, 0.0001], ["Si", 0.1696, 0.8378, 0.0004], ["Si", 0.0025, 0.005, 0.0002], ["Si", 0.1663, 0.3367, 0.9995], ["Si", 0.3349, 0.6673, 0.9989], ["Si", 0.3359, 0.1753, 0.9986], ["Si", 0.5, 0.5, 0.9989], ["Si", 0.6673, 0.8341, 0.9995], ["Si", 0.5011, 0.0021, 0.0001], ["Si", 0.6686, 0.335, 0.0002], ["Si", 0.8417, 0.6702, 0.9983], ["Si", 0.8313, 0.1682, 0.9992], ["C", 0.1695, 0.6695, 0.0133], ["C", 0.3354, 0.0061, 0.0124], ["C", 0.1686, 0.171, 0.0131], ["C", 0.3347, 0.5015, 0.0132], ["C", 0.4999, 0.8343, 0.0129], ["C", 0.5026, 0.3366, 0.0131], ["C", 0.6703, 0.6669, 0.0117], ["C", 0.8336, 0.0025, 0.0127], ["C", 0.6672, 0.1681, 0.0139], ["C", 0.8351, 0.5023, 0.013], ["C", 0.002, 0.8373, 0.0133], ["C", 0.9987, 0.3348, 0.0126], ["Si", 0.1675, 0.667, 0.0526], ["Si", 0.3337, 0.0014, 0.0523], ["Si", 0.1673, 0.1676, 0.0525], ["Si", 0.3337, 0.5003, 0.0524], ["Si", 0.4997, 0.8332, 0.0524], ["Si", 0.5003, 0.3339, 0.0525], ["Si", 0.6674, 0.6664, 0.0519], ["Si", 0.8331, 0.0005, 0.0524], ["Si", 0.6669, 0.1668, 0.0529], ["Si", 0.8336, 0.5005, 0.0525], ["Si", 0.9999, 0.8338, 0.0526], ["Si", 0.9996, 0.3335, 0.0524], ["C", 0.1667, 0.5, 0.0659], ["C", 0.3333, 0.8333, 0.0659], ["C", 0.1667, 1.0, 0.0659], ["C", 0.3333, 0.3333, 0.0659], ["C", 0.5, 0.6667, 0.0659], ["C", 0.5, 0.1667, 0.0659], ["C", 0.6667, 0.5, 0.0659], ["C", 0.8333, 0.8333, 0.0659], ["C", 0.6667, 1.0, 0.0659], ["C", 0.8333, 0.3333, 0.0659], ["C", 0.0, 0.6667, 0.0659], ["C", 0.0, 0.1667, 0.0659], ["Si", 0.1667, 0.5, 0.1056], ["Si", 0.3333, 0.8333, 0.1056], ["Si", 0.1667, 1.0, 0.1056], ["Si", 0.3333, 0.3333, 0.1056], ["Si", 0.5, 0.6667, 0.1056], ["Si", 0.5, 0.1667, 0.1056], ["Si", 0.6667, 0.5, 0.1056], ["Si", 0.8333, 0.8333, 0.1056], ["Si", 0.6667, 1.0, 0.1056], ["Si", 0.8333, 0.3333, 0.1056], ["Si", 0.0, 0.6667, 0.1056], ["Si", 0.0, 0.1667, 0.1056], ["C", 0.1667, 0.6667, 0.1189], ["C", 0.3333, 0.0, 0.1189], ["C", 0.1667, 0.1667, 0.1189], ["C", 0.3333, 0.5, 0.1189], ["C", 0.5, 0.8333, 0.1189], ["C", 0.5, 0.3333, 0.1189], ["C", 0.6667, 0.6667, 0.1189], ["C", 0.8333, 0.0, 0.1189], ["C", 0.6667, 0.1667, 0.1189], ["C", 0.8333, 0.5, 0.1189], ["C", 0.0, 0.8333, 0.1189], ["C", 0.0, 0.3333, 0.1189], ["Si", 0.1667, 0.6667, 0.1584], ["Si", 0.3333, 0.0, 0.1584], ["Si", 0.1667, 0.1667, 0.1584], ["Si", 0.3333, 0.5, 0.1584], ["Si", 0.5, 0.8333, 0.1584], ["Si", 0.5, 0.3333, 0.1584], ["Si", 0.6667, 0.6667, 0.1584], ["Si", 0.8333, 0.0, 0.1584], ["Si", 0.6667, 0.1667, 0.1584], ["Si", 0.8333, 0.5, 0.1584], ["Si", 0.0, 0.8333, 0.1584], ["Si", 0.0, 0.3333, 0.1584], ["C", 1.0, 0.5, 0.1715], ["C", 0.1667, 0.8333, 0.1715], ["C", 0.0, 0.0, 0.1715], ["C", 0.1667, 0.3333, 0.1715], ["C", 0.3333, 0.6667, 0.1715], ["C", 0.3333, 0.1667, 0.1715], ["C", 0.5, 0.5, 0.1715], ["C", 0.6667, 0.8333, 0.1715], ["C", 0.5, 1.0, 0.1715], ["C", 0.6667, 0.3333, 0.1715], ["C", 0.8333, 0.6667, 0.1715], ["C", 0.8333, 0.1667, 0.1715], ["Si", 1.0, 0.5, 0.2112], ["Si", 0.1667, 0.8333, 0.2112], ["Si", 0.0, 0.0, 0.2112], ["Si", 0.1667, 0.3333, 0.2112], ["Si", 0.3333, 0.6667, 0.2112], ["Si", 0.3333, 0.1667, 0.2112], ["Si", 0.5, 0.5, 0.2112], ["Si", 0.6667, 0.8333, 0.2112], ["Si", 0.5, 1.0, 0.2112], ["Si", 0.6667, 0.3333, 0.2112], ["Si", 0.8333, 0.6667, 0.2112], ["Si", 0.8333, 0.1667, 0.2112], ["C", 0.1667, 0.6667, 0.2245], ["C", 0.3333, 0.0, 0.2245], ["C", 0.1667, 0.1667, 0.2245], ["C", 0.3333, 0.5, 0.2245], ["C", 0.5, 0.8333, 0.2245], ["C", 0.5, 0.3333, 0.2245], ["C", 0.6667, 0.6667, 0.2245], ["C", 0.8333, 0.0, 0.2245], ["C", 0.6667, 0.1667, 0.2245], ["C", 0.8333, 0.5, 0.2245], ["C", 0.0, 0.8333, 0.2245], ["C", 0.0, 0.3333, 0.2245], ["H", 0.1667, 0.6667, 0.2469], ["H", 0.3333, 0.0, 0.2469], ["H", 0.1667, 0.1667, 0.2469], ["H", 0.3333, 0.5, 0.2469], ["H", 0.5, 0.8333, 0.2469], ["H", 0.5, 0.3333, 0.2469], ["H", 0.6667, 0.6667, 0.2469], ["H", 0.8333, 0.0, 0.2469], ["H", 0.6667, 0.1667, 0.2469], ["H", 0.8333, 0.5, 0.2469], ["H", 0.0, 0.8333, 0.2469], ["H", 0.0, 0.3333, 0.2469], ["O", 0.0087, 0.7824, 0.7145], ["Ge", 0.502, 0.8423, 0.6331], ["O", 0.5111, 0.0129, 0.9658], ["O", 0.104, 0.7574, 0.7844], ["O", 0.367, 0.6613, 0.8693], ["O", 0.5687, 0.1975, 0.8167], ["O", 0.0469, 0.5807, 0.862], ["O", 0.251, 0.3106, 0.7675], ["O", 0.0474, 0.1471, 0.8107], ["O", 0.8176, 0.6588, 0.7619], ["O", 0.4515, 0.2031, 0.8698], ["O", 0.6786, 0.9207, 0.8637], ["O", 0.6789, 0.5398, 0.6515], ["Ge", 0.927, 0.4837, 0.89], ["O", 0.1663, 0.4186, 0.8379], ["Ge", 0.8522, 0.7437, 0.9047], ["O", 0.0195, 0.8601, 0.9233], ["O", 0.5013, 0.9742, 0.6078], ["Ge", 0.8116, 0.0566, 0.7313], ["O", 0.2797, 0.2869, 0.6498], ["O", 0.1599, 0.3445, 0.9656], ["Zr", 0.156, 0.4912, 0.9365], ["O", 0.8869, 0.835, 0.8723], ["O", 0.6414, 0.3247, 0.6102], ["Ge", 0.7856, 0.1541, 0.6448], ["Ge", 0.9001, 0.6596, 0.7928], ["Ge", 0.6903, 0.6951, 0.634], ["O", 0.9758, 0.1467, 0.8643], ["O", 0.8196, 0.6965, 0.6086], ["O", 0.9901, 0.3858, 0.9079], ["O", 0.6358, 0.9886, 0.6542], ["Ge", 0.7363, 0.306, 0.7364], ["Ge", 0.85, 0.9792, 0.8779], ["O", 0.2447, 0.5261, 0.6678], ["Ge", 0.8589, 0.6312, 0.7266], ["O", 0.5756, 0.3099, 0.7302], ["O", 0.755, 0.1733, 0.7177], ["Zr", 0.33, 0.4791, 0.6349], ["O", 0.1982, 0.4705, 0.7243], ["Ge", 0.3349, 0.5508, 0.6988], ["O", 0.3395, 0.1964, 0.9647], ["Ge", 0.584, 0.2838, 0.8964], ["O", 0.815, 0.1695, 0.9644], ["Ge", 0.4997, 0.8446, 0.877], ["O", 0.1274, 0.0169, 0.7719], ["O", 0.7047, 0.5887, 0.7074], ["O", 0.3371, 0.6572, 0.9646], ["Ge", 0.7488, 0.3056, 0.8063], ["O", 0.4139, 0.4395, 0.7005], ["Ge", 0.4425, 0.092, 0.8425], ["O", 0.826, 0.4966, 0.8102], ["Ge", 0.0339, 0.7007, 0.9455], ["O", 0.657, 0.829, 0.6083], ["O", 0.6561, 0.8223, 0.9658], ["Ge", 0.2633, 0.4715, 0.7576], ["O", 0.87, 0.6725, 0.9644], ["O", 0.6672, 0.9124, 0.7493], ["O", 0.272, 0.7183, 0.8219], ["O", 0.2739, 0.0191, 0.8243], ["Ge", 0.6581, 0.1664, 0.9508], ["O", 0.7475, 0.2624, 0.7713], ["O", 0.8564, 0.2585, 0.8256], ["O", 0.0234, 0.0352, 0.6097], ["Ge", 0.1574, 0.708, 0.6332], ["Ge", 0.669, 0.3737, 0.6461], ["O", 0.4473, 0.6077, 0.7609], ["Ge", 0.1585, 0.8432, 0.6892], ["O", 0.4395, 0.9439, 0.8578], ["O", 0.4896, 0.4937, 0.9644], ["O", 0.8289, 0.1764, 0.6088], ["O", 0.3456, 0.6635, 0.6071], ["Ge", 0.9227, 0.9899, 0.6719], ["O", 0.6693, 0.3236, 0.9658], ["Zr", 0.5219, 0.6885, 0.937], ["O", 0.8895, 0.6005, 0.9115], ["Ge", 0.4909, 0.7746, 0.7449], ["O", 0.1982, 0.1907, 0.9197], ["O", 0.3381, 0.4824, 0.9231], ["O", 0.3151, 0.1442, 0.6089], ["O", 0.5206, 0.6842, 0.6478], ["O", 0.5105, 0.3608, 0.9175], ["Ge", 0.0864, 0.1563, 0.7752], ["O", 0.9999, 0.0161, 0.9665], ["O", 0.1542, 0.5182, 0.7781], ["O", 0.9504, 0.1557, 0.7555], ["Ge", 0.2378, 0.7011, 0.7866], ["O", 0.8826, 0.4784, 0.7284], ["Ge", 0.5609, 0.4113, 0.7015], ["O", 0.1772, 0.3528, 0.6067], ["O", 0.0566, 0.7039, 0.6621], ["O", 0.041, 0.5447, 0.6118], ["O", 0.0136, 0.5211, 0.9656], ["O", 0.6775, 0.6868, 0.9137], ["Ge", 0.1773, 0.1239, 0.6331], ["O", 0.9355, 0.1507, 0.6591], ["O", 0.1465, 0.6669, 0.9231], ["O", 0.8033, 0.8265, 0.6581], ["Ge", 0.1285, 0.9287, 0.8026], ["O", 0.7938, 0.3166, 0.6545], ["O", 0.6306, 0.1675, 0.9149], ["Ge", 0.3596, 0.332, 0.9388], ["O", 0.0959, 0.009, 0.6631], ["O", 0.166, 0.8362, 0.6083], ["Ge", 0.0439, 0.0394, 0.9316], ["O", 0.5065, 0.8335, 0.9127], ["O", 0.505, 0.5128, 0.6077], ["Ge", 0.0099, 0.2495, 0.8344], ["O", 0.5457, 0.2922, 0.6742], ["O", 0.1702, 0.8399, 0.9665], ["O", 0.9477, 0.8132, 0.814], ["O", 0.3731, 0.8201, 0.7637], ["O", 0.7466, 0.3871, 0.8765], ["O", 0.4461, 0.735, 0.7093], ["Ge", 0.2083, 0.5914, 0.8498], ["O", 0.3324, 0.7998, 0.6489], ["O", 0.8846, 0.0112, 0.9141], ["O", 0.8859, 0.987, 0.7079]]}, "structure_after_r2scan": {"lattice_angstrom": [[9.228, 5.328, 0.0], [-9.228, 5.328, 0.0], [0.0, 0.0, 47.676]], "sites_fractional": [["Si", 0.0079, 0.5075, 0.5774], ["Si", 0.1675, 0.8339, 0.5748], ["Si", 0.0046, 0.0064, 0.5761], ["Si", 0.1674, 0.3358, 0.5738], ["Si", 0.3366, 0.6656, 0.5734], ["Si", 0.3307, 0.1624, 0.5753], ["Si", 0.5005, 0.5006, 0.574], ["Si", 0.6661, 0.8321, 0.5745], ["Si", 0.499, 0.9934, 0.5753], ["Si", 0.6633, 0.3311, 0.5764], ["Si", 0.8306, 0.6708, 0.5758], ["Si", 0.8315, 0.167, 0.5761], ["C", 0.1687, 0.6678, 0.5612], ["C", 0.3339, 0.9983, 0.5615], ["C", 0.1673, 0.1677, 0.561], ["C", 0.3335, 0.4986, 0.5601], ["C", 0.501, 0.831, 0.5602], ["C", 0.4978, 0.3306, 0.562], ["C", 0.6655, 0.6661, 0.5605], ["C", 0.8341, 0.0004, 0.5625], ["C", 0.664, 0.1648, 0.5623], ["C", 0.8338, 0.5004, 0.5641], ["C", 0.9998, 0.8353, 0.5623], ["C", 0.9975, 0.3348, 0.5625], ["Si", 0.1672, 0.6671, 0.5221], ["Si", 0.334, 0.0001, 0.5223], ["Si", 0.1672, 0.1671, 0.5221], ["Si", 0.334, 0.5002, 0.5215], ["Si", 0.5006, 0.8334, 0.5217], ["Si", 0.4997, 0.3328, 0.5224], ["Si", 0.6669, 0.6671, 0.5218], ["Si", 0.8341, 0.0005, 0.5227], ["Si", 0.6664, 0.1667, 0.5227], ["Si", 0.8341, 0.5004, 0.5233], ["Si", 0.0002, 0.8343, 0.5227], ["Si", 0.9996, 0.3343, 0.5227], ["C", 0.1667, 0.5, 0.5089], ["C", 0.3333, 0.8333, 0.5089], ["C", 0.1667, 1.0, 0.5089], ["C", 0.3333, 0.3333, 0.5089], ["C", 0.5, 0.6667, 0.5089], ["C", 0.5, 0.1667, 0.5089], ["C", 0.6667, 0.5, 0.5089], ["C", 0.8333, 0.8333, 0.5089], ["C", 0.6667, 1.0, 0.5089], ["C", 0.8333, 0.3333, 0.5089], ["C", 0.0, 0.6667, 0.5089], ["C", 0.0, 0.1667, 0.5089], ["Si", 0.1667, 0.5, 0.4692], ["Si", 0.3333, 0.8333, 0.4692], ["Si", 0.1667, 1.0, 0.4692], ["Si", 0.3333, 0.3333, 0.4692], ["Si", 0.5, 0.6667, 0.4692], ["Si", 0.5, 0.1667, 0.4692], ["Si", 0.6667, 0.5, 0.4692], ["Si", 0.8333, 0.8333, 0.4692], ["Si", 0.6667, 1.0, 0.4692], ["Si", 0.8333, 0.3333, 0.4692], ["Si", 0.0, 0.6667, 0.4692], ["Si", 0.0, 0.1667, 0.4692], ["C", 0.1667, 0.6667, 0.4559], ["C", 0.3333, 0.0, 0.4559], ["C", 0.1667, 0.1667, 0.4559], ["C", 0.3333, 0.5, 0.4559], ["C", 0.5, 0.8333, 0.4559], ["C", 0.5, 0.3333, 0.4559], ["C", 0.6667, 0.6667, 0.4559], ["C", 0.8333, 0.0, 0.4559], ["C", 0.6667, 0.1667, 0.4559], ["C", 0.8333, 0.5, 0.4559], ["C", 0.0, 0.8333, 0.4559], ["C", 0.0, 0.3333, 0.4559], ["Si", 0.1667, 0.6667, 0.4164], ["Si", 0.3333, 0.0, 0.4164], ["Si", 0.1667, 0.1667, 0.4164], ["Si", 0.3333, 0.5, 0.4164], ["Si", 0.5, 0.8333, 0.4164], ["Si", 0.5, 0.3333, 0.4164], ["Si", 0.6667, 0.6667, 0.4164], ["Si", 0.8333, 0.0, 0.4164], ["Si", 0.6667, 0.1667, 0.4164], ["Si", 0.8333, 0.5, 0.4164], ["Si", 0.0, 0.8333, 0.4164], ["Si", 0.0, 0.3333, 0.4164], ["C", 1.0, 0.5, 0.4033], ["C", 0.1667, 0.8333, 0.4033], ["C", 0.0, 0.0, 0.4033], ["C", 0.1667, 0.3333, 0.4033], ["C", 0.3333, 0.6667, 0.4033], ["C", 0.3333, 0.1667, 0.4033], ["C", 0.5, 0.5, 0.4033], ["C", 0.6667, 0.8333, 0.4033], ["C", 0.5, 1.0, 0.4033], ["C", 0.6667, 0.3333, 0.4033], ["C", 0.8333, 0.6667, 0.4033], ["C", 0.8333, 0.1667, 0.4033], ["Si", 1.0, 0.5, 0.3636], ["Si", 0.1667, 0.8333, 0.3636], ["Si", 0.0, 0.0, 0.3636], ["Si", 0.1667, 0.3333, 0.3636], ["Si", 0.3333, 0.6667, 0.3636], ["Si", 0.3333, 0.1667, 0.3636], ["Si", 0.5, 0.5, 0.3636], ["Si", 0.6667, 0.8333, 0.3636], ["Si", 0.5, 1.0, 0.3636], ["Si", 0.6667, 0.3333, 0.3636], ["Si", 0.8333, 0.6667, 0.3636], ["Si", 0.8333, 0.1667, 0.3636], ["C", 0.1667, 0.6667, 0.3503], ["C", 0.3333, 0.0, 0.3503], ["C", 0.1667, 0.1667, 0.3503], ["C", 0.3333, 0.5, 0.3503], ["C", 0.5, 0.8333, 0.3503], ["C", 0.5, 0.3333, 0.3503], ["C", 0.6667, 0.6667, 0.3503], ["C", 0.8333, 0.0, 0.3503], ["C", 0.6667, 0.1667, 0.3503], ["C", 0.8333, 0.5, 0.3503], ["C", 0.0, 0.8333, 0.3503], ["C", 0.0, 0.3333, 0.3503], ["H", 0.1667, 0.6667, 0.3279], ["H", 0.3333, 0.0, 0.3279], ["H", 0.1667, 0.1667, 0.3279], ["H", 0.3333, 0.5, 0.3279], ["H", 0.5, 0.8333, 0.3279], ["H", 0.5, 0.3333, 0.3279], ["H", 0.6667, 0.6667, 0.3279], ["H", 0.8333, 0.0, 0.3279], ["H", 0.6667, 0.1667, 0.3279], ["H", 0.8333, 0.5, 0.3279], ["H", 0.0, 0.8333, 0.3279], ["H", 0.0, 0.3333, 0.3279], ["Si", 0.0012, 0.5017, 0.0003], ["Si", 0.1685, 0.8358, 0.0006], ["Si", 0.0009, 0.0018, 0.0004], ["Si", 0.1643, 0.334, 0.9997], ["Si", 0.3336, 0.6642, 0.9992], ["Si", 0.334, 0.1723, 0.9991], ["Si", 0.499, 0.497, 0.9995], ["Si", 0.6664, 0.8316, 0.9998], ["Si", 0.4995, 0.9996, 0.0005], ["Si", 0.6672, 0.3326, 0.0004], ["Si", 0.8405, 0.6675, 0.9985], ["Si", 0.8305, 0.1661, 0.9996], ["C", 0.1682, 0.6672, 0.0134], ["C", 0.3337, 0.0032, 0.0126], ["C", 0.1663, 0.1679, 0.0132], ["C", 0.3329, 0.4982, 0.0134], ["C", 0.4985, 0.8317, 0.013], ["C", 0.501, 0.3333, 0.0133], ["C", 0.6691, 0.6643, 0.012], ["C", 0.8322, 0.9999, 0.0128], ["C", 0.6655, 0.1655, 0.0141], ["C", 0.8334, 0.4992, 0.0131], ["C", 0.0004, 0.8346, 0.0135], ["C", 0.997, 0.3324, 0.013], ["Si", 0.1676, 0.667, 0.0526], ["Si", 0.3337, 0.0012, 0.0524], ["Si", 0.1672, 0.1674, 0.0525], ["Si", 0.3336, 0.5, 0.0525], ["Si", 0.4997, 0.833, 0.0525], ["Si", 0.5004, 0.3337, 0.0526], ["Si", 0.6677, 0.6662, 0.052], ["Si", 0.8332, 0.0004, 0.0524], ["Si", 0.667, 0.1668, 0.053], ["Si", 0.8335, 0.5002, 0.0526], ["Si", 1.0, 0.8337, 0.0526], ["Si", 0.9995, 0.3333, 0.0525], ["C", 0.1667, 0.5, 0.0659], ["C", 0.3333, 0.8333, 0.0659], ["C", 0.1667, 1.0, 0.0659], ["C", 0.3333, 0.3333, 0.0659], ["C", 0.5, 0.6667, 0.0659], ["C", 0.5, 0.1667, 0.0659], ["C", 0.6667, 0.5, 0.0659], ["C", 0.8333, 0.8333, 0.0659], ["C", 0.6667, 1.0, 0.0659], ["C", 0.8333, 0.3333, 0.0659], ["C", 0.0, 0.6667, 0.0659], ["C", 0.0, 0.1667, 0.0659], ["Si", 0.1667, 0.5, 0.1056], ["Si", 0.3333, 0.8333, 0.1056], ["Si", 0.1667, 1.0, 0.1056], ["Si", 0.3333, 0.3333, 0.1056], ["Si", 0.5, 0.6667, 0.1056], ["Si", 0.5, 0.1667, 0.1056], ["Si", 0.6667, 0.5, 0.1056], ["Si", 0.8333, 0.8333, 0.1056], ["Si", 0.6667, 1.0, 0.1056], ["Si", 0.8333, 0.3333, 0.1056], ["Si", 0.0, 0.6667, 0.1056], ["Si", 0.0, 0.1667, 0.1056], ["C", 0.1667, 0.6667, 0.1189], ["C", 0.3333, 0.0, 0.1189], ["C", 0.1667, 0.1667, 0.1189], ["C", 0.3333, 0.5, 0.1189], ["C", 0.5, 0.8333, 0.1189], ["C", 0.5, 0.3333, 0.1189], ["C", 0.6667, 0.6667, 0.1189], ["C", 0.8333, 0.0, 0.1189], ["C", 0.6667, 0.1667, 0.1189], ["C", 0.8333, 0.5, 0.1189], ["C", 0.0, 0.8333, 0.1189], ["C", 0.0, 0.3333, 0.1189], ["Si", 0.1667, 0.6667, 0.1584], ["Si", 0.3333, 0.0, 0.1584], ["Si", 0.1667, 0.1667, 0.1584], ["Si", 0.3333, 0.5, 0.1584], ["Si", 0.5, 0.8333, 0.1584], ["Si", 0.5, 0.3333, 0.1584], ["Si", 0.6667, 0.6667, 0.1584], ["Si", 0.8333, 0.0, 0.1584], ["Si", 0.6667, 0.1667, 0.1584], ["Si", 0.8333, 0.5, 0.1584], ["Si", 0.0, 0.8333, 0.1584], ["Si", 0.0, 0.3333, 0.1584], ["C", 1.0, 0.5, 0.1715], ["C", 0.1667, 0.8333, 0.1715], ["C", 0.0, 0.0, 0.1715], ["C", 0.1667, 0.3333, 0.1715], ["C", 0.3333, 0.6667, 0.1715], ["C", 0.3333, 0.1667, 0.1715], ["C", 0.5, 0.5, 0.1715], ["C", 0.6667, 0.8333, 0.1715], ["C", 0.5, 1.0, 0.1715], ["C", 0.6667, 0.3333, 0.1715], ["C", 0.8333, 0.6667, 0.1715], ["C", 0.8333, 0.1667, 0.1715], ["Si", 1.0, 0.5, 0.2112], ["Si", 0.1667, 0.8333, 0.2112], ["Si", 0.0, 0.0, 0.2112], ["Si", 0.1667, 0.3333, 0.2112], ["Si", 0.3333, 0.6667, 0.2112], ["Si", 0.3333, 0.1667, 0.2112], ["Si", 0.5, 0.5, 0.2112], ["Si", 0.6667, 0.8333, 0.2112], ["Si", 0.5, 1.0, 0.2112], ["Si", 0.6667, 0.3333, 0.2112], ["Si", 0.8333, 0.6667, 0.2112], ["Si", 0.8333, 0.1667, 0.2112], ["C", 0.1667, 0.6667, 0.2245], ["C", 0.3333, 0.0, 0.2245], ["C", 0.1667, 0.1667, 0.2245], ["C", 0.3333, 0.5, 0.2245], ["C", 0.5, 0.8333, 0.2245], ["C", 0.5, 0.3333, 0.2245], ["C", 0.6667, 0.6667, 0.2245], ["C", 0.8333, 0.0, 0.2245], ["C", 0.6667, 0.1667, 0.2245], ["C", 0.8333, 0.5, 0.2245], ["C", 0.0, 0.8333, 0.2245], ["C", 0.0, 0.3333, 0.2245], ["H", 0.1667, 0.6667, 0.2469], ["H", 0.3333, 0.0, 0.2469], ["H", 0.1667, 0.1667, 0.2469], ["H", 0.3333, 0.5, 0.2469], ["H", 0.5, 0.8333, 0.2469], ["H", 0.5, 0.3333, 0.2469], ["H", 0.6667, 0.6667, 0.2469], ["H", 0.8333, 0.0, 0.2469], ["H", 0.6667, 0.1667, 0.2469], ["H", 0.8333, 0.5, 0.2469], ["H", 0.0, 0.8333, 0.2469], ["H", 0.0, 0.3333, 0.2469], ["O", 0.0319, 0.7151, 0.7184], ["Ge", 0.4957, 0.8296, 0.6328], ["O", 0.5087, 0.0097, 0.9663], ["O", 0.0917, 0.7104, 0.7873], ["O", 0.3445, 0.6254, 0.8722], ["O", 0.5412, 0.1466, 0.819], ["O", 0.0328, 0.5555, 0.8611], ["O", 0.2385, 0.2672, 0.7732], ["O", 0.0178, 0.1042, 0.8128], ["O", 0.8166, 0.615, 0.7606], ["O", 0.434, 0.1733, 0.8713], ["O", 0.6554, 0.8938, 0.8657], ["O", 0.6596, 0.5171, 0.6513], ["Ge", 0.9128, 0.4627, 0.8893], ["O", 0.146, 0.3837, 0.8394], ["Ge", 0.8446, 0.7244, 0.9044], ["O", 0.0114, 0.845, 0.9232], ["O", 0.4937, 0.964, 0.6084], ["Ge", 0.805, 0.0048, 0.7322], ["O", 0.2782, 0.2775, 0.6505], ["O", 0.154, 0.3382, 0.9659], ["Zr", 0.1537, 0.486, 0.9364], ["O", 0.8732, 0.8174, 0.8725], ["O", 0.6409, 0.313, 0.61], ["Ge", 0.7779, 0.1385, 0.6451], ["Ge", 0.8826, 0.6071, 0.7928], ["Ge", 0.6805, 0.6773, 0.6334], ["O", 0.9557, 0.1233, 0.8668], ["O", 0.8146, 0.6827, 0.6091], ["O", 0.9839, 0.3763, 0.9087], ["O", 0.6264, 0.9743, 0.6547], ["Ge", 0.7193, 0.2445, 0.7383], ["Ge", 0.8284, 0.9549, 0.8794], ["O", 0.2501, 0.5005, 0.6713], ["Ge", 0.8667, 0.5704, 0.7275], ["O", 0.5666, 0.2578, 0.7298], ["O", 0.7339, 0.1109, 0.7195], ["Zr", 0.3276, 0.4701, 0.6353], ["O", 0.1959, 0.4233, 0.7271], ["Ge", 0.3344, 0.5076, 0.7019], ["O", 0.3346, 0.1898, 0.9652], ["Ge", 0.5716, 0.2635, 0.8963], ["O", 0.8128, 0.1656, 0.965], ["Ge", 0.4762, 0.8104, 0.879], ["O", 0.1042, 0.9679, 0.7757], ["O", 0.7244, 0.5311, 0.7051], ["O", 0.3344, 0.6491, 0.9651], ["Ge", 0.7187, 0.2514, 0.8071], ["O", 0.4228, 0.4073, 0.7078], ["Ge", 0.4146, 0.0516, 0.8452], ["O", 0.7918, 0.4419, 0.8093], ["Ge", 0.0328, 0.6955, 0.9459], ["O", 0.6537, 0.8208, 0.6087], ["O", 0.6547, 0.8166, 0.9662], ["Ge", 0.2569, 0.4273, 0.7608], ["O", 0.8685, 0.6662, 0.9647], ["O", 0.6705, 0.8596, 0.7522], ["O", 0.2719, 0.6849, 0.8229], ["O", 0.2418, 0.9756, 0.8285], ["Ge", 0.6562, 0.1618, 0.9513], ["O", 0.7079, 0.1885, 0.7733], ["O", 0.8323, 0.2209, 0.8281], ["O", 0.0209, 0.0301, 0.6102], ["Ge", 0.1519, 0.6955, 0.6319], ["Ge", 0.6615, 0.3571, 0.6457], ["O", 0.4387, 0.5656, 0.7663], ["Ge", 0.1512, 0.8059, 0.6887], ["O", 0.4034, 0.9048, 0.8626], ["O", 0.4886, 0.487, 0.9651], ["O", 0.8263, 0.1654, 0.6096], ["O", 0.3428, 0.6583, 0.6075], ["Ge", 0.9169, 0.9686, 0.6709], ["O", 0.6668, 0.3187, 0.9661], ["Zr", 0.5207, 0.6731, 0.9388], ["O", 0.8833, 0.5837, 0.9111], ["Ge", 0.4894, 0.7304, 0.7483], ["O", 0.1871, 0.1737, 0.9199], ["O", 0.3322, 0.4672, 0.9239], ["O", 0.3137, 0.1379, 0.609], ["O", 0.5154, 0.6737, 0.6482], ["O", 0.5014, 0.343, 0.9178], ["Ge", 0.0703, 0.1121, 0.778], ["O", 0.9954, 0.0064, 0.9667], ["O", 0.1459, 0.4776, 0.7801], ["O", 0.9414, 0.1126, 0.7564], ["Ge", 0.2323, 0.6614, 0.7876], ["O", 0.8774, 0.4141, 0.7352], ["Ge", 0.5587, 0.3661, 0.702], ["O", 0.1741, 0.3464, 0.6073], ["O", 0.0467, 0.6781, 0.6615], ["O", 0.0366, 0.5335, 0.6115], ["O", 0.0121, 0.5167, 0.9659], ["O", 0.672, 0.6701, 0.9145], ["Ge", 0.1757, 0.1153, 0.633], ["O", 0.9224, 0.1301, 0.6611], ["O", 0.1463, 0.6622, 0.9238], ["O", 0.797, 0.8017, 0.6586], ["Ge", 0.1046, 0.8751, 0.8055], ["O", 0.7878, 0.302, 0.6555], ["O", 0.6279, 0.1568, 0.9154], ["Ge", 0.3492, 0.3158, 0.9382], ["O", 0.0929, 0.9966, 0.6625], ["O", 0.1621, 0.8293, 0.6088], ["Ge", 0.032, 0.0229, 0.9315], ["O", 0.4874, 0.8065, 0.9147], ["O", 0.5033, 0.5086, 0.6079], ["Ge", 0.9892, 0.2157, 0.8355], ["O", 0.5312, 0.2597, 0.6722], ["O", 0.1673, 0.8362, 0.9668], ["O", 0.9237, 0.7527, 0.8159], ["O", 0.3723, 0.7819, 0.7659], ["O", 0.7325, 0.368, 0.8764], ["O", 0.4446, 0.6903, 0.7131], ["Ge", 0.1933, 0.5587, 0.8505], ["O", 0.3222, 0.7795, 0.6497], ["O", 0.8678, 0.9893, 0.9155], ["O", 0.889, 0.9515, 0.7078]]}, "definitions": "The barrier for holes is the channel's valence edge less the insulator's, and that for electrons is the insulator's conduction edge less the channel's. By our own rule, the glass's valence edge passes over one filled level for every 20 anions, which in oxides usually puts it 0.2 to 0.7 eV under the highest, and with nitrogen can put it further. Its conduction edge passes over up to as many empty levels that are spread over fewer than ten atoms.", "run_times": ["r²SCAN and HSE06 on the channel's crystal (8 atoms): 8 s on 16 vCPUs (Intel Xeon).", "melt, quench and vibrations of the glass with PET-MAD, 6 runs (114 atoms): 2,086 to 2,244 s each on 4 vCPUs (AMD EPYC).", "r²SCAN relaxation of the glass in the DFT code, 6 runs (114 atoms): 181 to 609 s each on 16 vCPUs (AMD EPYC, Intel Xeon).", "levels of the glass in the DFT code, once with HSE06 and twice with dielectric-dependent PBE0, 6 runs (114 atoms): 412 to 1,887 s each on 16 vCPUs (AMD EPYC, Intel Xeon).", "melt and quench of the insulator on the channel with PET-MAD, 10 runs (285 atoms): 617 to 4,055 s each on 16 vCPUs (AMD EPYC, Intel Xeon).", "r²SCAN relaxation of the stack in the DFT code, 10 runs (381 atoms): 232 to 608 s each on 16 vCPUs (Intel Xeon)."]}